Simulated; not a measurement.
{"material": "amorphous Al₆₀Sc₂₁Si₁₄Hf₅ oxynitride with 31% N", "family": "amorphous high-κ oxides", "design": {"base": "Al", "second": "Hf", "second_percent": 5, "third": "Sc", "third_percent": 21, "fourth": "Si", "fourth_percent": 14, "nitrogen": 31}, "nominal_atomic_percent": {"Al": 25.2, "Hf": 2.1, "N": 17.98, "O": 40.02, "Sc": 8.82, "Si": 5.88}, "method": "One cell of this glass, which learned potentials quenched from the melt and DFT then relaxed. One cell's values scatter about the glass's. Springs kept the hot anions from pairing. So fast a quench leaves more disorder than a real glass has, and the composition may really crystallise or unmix. VASP then calculated the cells in r²SCAN+rVV10 at one k-point, without spin. A cell counts as relaxed if no force is over 0.15 eV/Å. A learned potential proposes how the ions follow a strain or a field, and directions in which it slides are pinned. That can leave one cell's modulus a fifth too high. The moduli are Voigt's averages, an upper bound. Neighbours are counted within 1.32 times the cation's usual distance to its three nearest anions, and their means are over the cations. The mean bond length averages each kind of bond's median. The formation energy is from the elements' crystals and molecules, whose runs had their own cutoff and k-meshes, with no correction. The electrons' responses are plain r²SCAN's. The spectrum is of independent electrons on a finer mesh, with the empty bands raised by HSE06's shift. Tauc's line is fitted where α is 30,000 to 200,000 per cm, and no gap is given where it ends well below the cells' lowest transitions. The index is at 633 nm, from ε∞ in a finite field, with that spectrum's dispersion.", "check_against_measurements": {"summary": "Against measurements on dense films and bulk glasses of oxides and oxynitrides, this method's mean error, and its root-mean-square error in a change, were: density 1% low and 5% (45 cases); Young's modulus 18% low and 21% (29 cases); index 1% high and 3% (34 cases); dielectric constant κ 3% low and 37% (76 cases); Tauc gap 13% low and 23% (31 cases, and 1 with no value). Over amorphous materials of all sorts, they were 1% high and 2% for 50 bond lengths, and 1% high and 13% for 53 coordination numbers. No formation energy or thermal conductivity was compared.", "properties": {"density": {"bar": "met", "least_change_taken_as_resolved": "12%"}, "Young's modulus": {"bar": "missed, with an error in a change of 21% (23% among films), against a bar of 11% and 64% for predicting no change", "least_change_taken_as_resolved": "26%"}, "refractive index": {"bar": "missed, with an error in a change of 4.1% among films, against a bar of 3.5% and 19% for predicting no change", "least_change_taken_as_resolved": "7%"}, "dielectric constant κ": {"bar": "missed, with an error in a change of 37% (45% among films), against a bar of 15% and 90% for predicting no change", "least_change_taken_as_resolved": "57%"}, "Tauc gap": {"bar": "missed, with an error in a change of 23%, against a bar of 9% and 39% for predicting no change", "least_change_taken_as_resolved": "26%"}, "mean bond length": {"bar": "missed, with an error in a change of 2.7% among films, against a bar of 2% and 22% for predicting no change", "least_change_taken_as_resolved": "4%"}, "mean coordination number": {"bar": "missed, with an error in a change of 13% (15% among films), against a bar of 10% and 69% for predicting no change", "least_change_taken_as_resolved": "17%"}}}, "atoms_in_the_cell": {"Al": 26, "Hf": 2, "N": 18, "O": 40, "Sc": 8, "Si": 6}, "density_g_per_cm3": 3.647, "youngs_modulus_gpa": 152.751, "mean_coordination": 4.667, "mean_bond_length_angstrom": 1.9, "formation_energy_ev_per_atom": -2.686, "static_dielectric_constant": 12.576, "refractive_index": 1.928, "tauc_gap_ev": 4.731, "bulk_modulus_gpa": 114.371, "shear_modulus_gpa": 59.79, "electronic_dielectric_constant": 3.613, "hse06_gap_between_levels_at_gamma_ev": 4.289, "failures": [], "structure_from_the_learned_potential": {"cubic_cell_side_angstrom": 10.425, "positions_angstrom": {"Al": [[2.006, 0.82, 6.561], [0.654, 2.293, 1.25], [7.866, 9.646, 5.929], [1.792, 8.286, 1.614], [7.029, 9.445, 3.309], [2.715, 3.202, 10.12], [1.195, 5.844, 5.091], [7.385, 8.658, 9.945], [5.118, 1.209, 2.685], [8.825, 6.195, 1.876], [2.629, 3.14, 3.192], [4.425, 8.486, 3.727], [0.328, 8.888, 4.682], [4.274, 6.621, 1.444], [4.718, 9.744, 6.795], [0.31, 2.114, 8.18], [6.487, 7.302, 7.269], [4.023, 7.821, 9.162], [4.82, 9.333, 0.884], [7.772, 1.123, 8.576], [7.79, 1.413, 1.438], [0.249, 2.041, 5.004], [5.137, 1.648, 9.863], [2.601, 3.932, 7.07], [7.488, 1.987, 4.385], [7.925, 6.06, 9.833]], "Hf": [[2.101, 10.321, 9.774], [1.758, 0.235, 3.059]], "N": [[8.536, 10.084, 9.653], [7.733, 6.327, 6.295], [4.468, 3.614, 6.988], [9.02, 2.738, 5.028], [0.398, 8.918, 2.803], [8.338, 7.519, 0.701], [6.139, 2.416, 5.584], [9.29, 8.508, 5.733], [5.984, 5.236, 4.72], [6.652, 2.252, 2.668], [0.998, 0.332, 8.101], [8.949, 2.617, 8.19], [3.909, 3.926, 4.22], [5.874, 1.191, 8.214], [1.226, 0.553, 1.066], [2.072, 3.715, 1.435], [1.333, 2.624, 6.603], [1.038, 0.223, 5.076]], "O": [[3.438, 1.547, 3.022], [7.704, 0.159, 4.484], [3.259, 1.522, 9.57], [2.462, 5.445, 6.212], [0.775, 8.422, 0.033], [5.024, 0.64, 0.958], [3.618, 9.212, 8.048], [5.379, 10.058, 3.435], [8.004, 4.867, 1.02], [8.447, 6.069, 3.563], [2.662, 4.35, 8.799], [3.238, 8.803, 0.243], [4.461, 6.4, 10.173], [2.367, 7.123, 8.566], [7.426, 7.376, 8.715], [8.464, 0.288, 7.118], [7.07, 2.118, 10.366], [1.021, 2.29, 3.365], [6.704, 7.896, 4.164], [5.191, 8.032, 1.976], [10.127, 5.595, 6.005], [6.713, 4.793, 9.365], [0.068, 5.749, 1.337], [3.905, 6.739, 3.696], [7.822, 10.109, 1.893], [4.627, 3.357, 10.337], [5.636, 8.87, 9.845], [3.875, 0.932, 6.467], [5.077, 5.187, 2.083], [4.847, 6.8, 7.645], [1.411, 7.584, 5.252], [0.754, 2.775, 9.828], [2.423, 6.548, 1.536], [3.014, 9.115, 2.754], [9.332, 2.285, 1.298], [4.045, 8.752, 5.47], [6.371, 9.014, 6.71], [9.461, 5.325, 9.234], [10.056, 7.455, 7.911], [1.392, 5.034, 3.562]], "Sc": [[4.818, 4.932, 8.817], [8.702, 3.936, 6.547], [0.668, 6.616, 9.424], [6.299, 3.855, 1.066], [9.013, 3.528, 9.999], [2.96, 7.408, 6.643], [9.582, 9.277, 1.055], [9.758, 9.513, 8.027]], "Si": [[5.18, 3.818, 5.384], [4.658, 5.331, 3.669], [9.338, 6.984, 6.496], [1.455, 5.241, 1.955], [5.155, 1.999, 6.938], [7.271, 6.387, 4.617]]}}, "structure_relaxed_by_dft": {"cubic_cell_side_angstrom": 10.411, "positions_angstrom": {"Al": [[2.0, 0.819, 6.544], [0.65, 2.272, 1.247], [7.851, 9.639, 5.923], [1.801, 8.28, 1.606], [7.014, 9.426, 3.311], [2.696, 3.191, 10.097], [1.202, 5.847, 5.078], [7.384, 8.652, 9.938], [5.111, 1.207, 2.683], [8.819, 6.176, 1.867], [2.621, 3.131, 3.189], [4.41, 8.483, 3.736], [0.317, 8.881, 4.679], [4.271, 6.613, 1.45], [4.715, 9.745, 6.809], [0.309, 2.103, 8.167], [6.485, 7.295, 7.259], [4.031, 7.818, 9.167], [4.818, 9.323, 0.902], [7.759, 1.123, 8.571], [7.774, 1.402, 1.424], [0.247, 2.043, 5.0], [5.125, 1.648, 9.845], [2.588, 3.936, 7.065], [7.48, 1.988, 4.377], [7.925, 6.06, 9.802]], "Hf": [[2.107, 10.284, 9.735], [1.755, 0.238, 3.057]], "N": [[8.528, 10.087, 9.65], [7.73, 6.294, 6.294], [4.456, 3.612, 6.982], [9.008, 2.754, 5.017], [0.402, 8.882, 2.799], [8.345, 7.5, 0.684], [6.144, 2.42, 5.584], [9.263, 8.487, 5.728], [5.967, 5.236, 4.719], [6.644, 2.254, 2.662], [0.99, 0.327, 8.079], [8.935, 2.61, 8.183], [3.893, 3.92, 4.223], [5.86, 1.168, 8.199], [1.228, 0.533, 1.06], [2.077, 3.706, 1.429], [1.323, 2.626, 6.589], [1.013, 0.228, 5.068]], "O": [[3.433, 1.545, 3.019], [7.696, 0.164, 4.476], [3.252, 1.514, 9.551], [2.465, 5.449, 6.204], [0.781, 8.415, 0.024], [5.022, 0.644, 0.953], [3.609, 9.227, 8.073], [5.368, 10.045, 3.433], [7.988, 4.86, 1.004], [8.441, 6.052, 3.556], [2.64, 4.358, 8.793], [3.238, 8.778, 0.261], [4.464, 6.39, 10.168], [2.376, 7.121, 8.572], [7.452, 7.392, 8.686], [8.447, 0.285, 7.118], [7.055, 2.122, 10.344], [1.012, 2.286, 3.352], [6.7, 7.881, 4.165], [5.198, 8.017, 1.988], [10.124, 5.582, 5.993], [6.709, 4.802, 9.324], [0.07, 5.728, 1.31], [3.883, 6.738, 3.693], [7.807, 10.083, 1.889], [4.618, 3.36, 10.313], [5.63, 8.846, 9.842], [3.867, 0.938, 6.453], [5.055, 5.167, 2.088], [4.844, 6.804, 7.646], [1.401, 7.586, 5.256], [0.76, 2.762, 9.818], [2.421, 6.537, 1.528], [3.02, 9.113, 2.742], [9.316, 2.266, 1.295], [4.03, 8.752, 5.482], [6.359, 9.002, 6.7], [9.457, 5.31, 9.194], [10.074, 7.437, 7.894], [1.387, 5.035, 3.551]], "Sc": [[4.805, 4.937, 8.809], [8.703, 3.936, 6.545], [0.673, 6.599, 9.425], [6.286, 3.847, 1.065], [9.007, 3.523, 9.985], [2.948, 7.406, 6.646], [9.586, 9.273, 1.055], [9.736, 9.485, 8.021]], "Si": [[5.175, 3.814, 5.381], [4.634, 5.327, 3.675], [9.332, 6.966, 6.491], [1.457, 5.225, 1.941], [5.152, 2.0, 6.932], [7.267, 6.372, 4.616]]}}, "run_times": ["melt and quench on the learned potential PET-MAD-S 1.6 (with VASP's single points, to correct its pressure), 6 runs (100 atoms): 3,905 to 5,639 s each on 4 vCPUs (AMD EPYC, Intel Xeon).", "r²SCAN+rVV10 relaxation in VASP, 6 runs (100 atoms): 325 to 526 s each on 16 vCPUs (AMD EPYC, Intel Xeon).", "r²SCAN response to a field in VASP, 4 runs (100 atoms): 715 to 1,695 s each on 16 vCPUs (AMD EPYC, Intel Xeon).", "r²SCAN+rVV10 force constants in VASP, 4 runs (100 atoms): 585 to 896 s each on 16 vCPUs (AMD EPYC, Intel Xeon).", "r²SCAN+rVV10 elastic constants in VASP, 6 runs (100 atoms): 843 to 1,989 s each on 16 vCPUs (AMD EPYC, Intel Xeon).", "HSE06 levels in VASP, 4 runs (100 atoms): 81 to 228 s each on 16 vCPUs (AMD EPYC, Intel Xeon).", "r²SCAN optical spectrum in VASP, 4 runs (100 atoms): 419 to 637 s each on 16 vCPUs (AMD EPYC, Intel Xeon)."]}